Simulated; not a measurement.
{"series": "recombinative desorption, as the cover of the other sites changes (reaction: H* + H* → H₂(g); crystal: Si; face: (001)-2×1; top layers: with its top two layers of Ge; at the two atoms of one dimer (Ge–H and Ge–H))", "what_changes": "the cover of the other sites", "about": "These values are gathered from the members' own records, and the series may have further members that aren't given here. A pair of members is compared in the methods that have both. The methods disagree on it if two put it in opposite orders, each by more than any stated margin, and it's otherwise too close to tell if one is within that margin. Signs are counted likewise. A percentage is null where the mean size is within the margin. Agreement between methods doesn't show that they're right.", "quantities": [{"quantity": "the barrier from the lowest earlier minimum on the surface to the saddle, in eV", "methods_and_checks": [{"for": ["H"], "about": "Plane-wave PAW DFT on slabs in the DFT code, with no zero-point terms. A learned potential proposed the structures, r²SCAN+rVV10 converged them, and any other method is a single point on those. This sort of step missed our check against measurements. Against 6 measured barriers to the desorption of H₂ from Si, Ge and diamond, and of HCl and HBr from Ge, with zero-point terms added and the lowest of our mechanisms for each, r²SCAN+rVV10 was off by 0.33 eV on average (15% of their mean size), and too high in 4. On the same structures the error was 0.34 eV (15%) in HSE06-D3(BJ), 0.43 eV (19%) in rev-vdW-DF2, 0.49 eV (21%) in RPBE. Of 8 differences over 0.3 eV between those cases, r²SCAN+rVV10 had the right sign in 8, and was off by 0.63 eV (39%) on average. Most of the references rest on desorption peaks with an assumed prefactor, and are uncertain by about 15%. The largest misses, on diamond, are each for one mechanism. RPBE has no dispersion term, so can put a state that dispersion binds, as it does a large adsorbed molecule, far too high. The methods' agreement is therefore also counted without it. A value “on a cluster” is a hybrid's on the slab, corrected to the named method on a cluster that is cut from it, and so isn't independent of that hybrid's."}, {"for": ["none"], "about": "Plane-wave PAW DFT on slabs in the DFT code, with no zero-point terms. A learned potential proposed the structures, r²SCAN+rVV10 converged them, and any other method is a single point on those. This sort of step missed our check against measurements. Against 6 measured barriers to the desorption of H₂ from Si, Ge and diamond, and of HCl and HBr from Ge, with zero-point terms added and the lowest of our mechanisms for each, r²SCAN+rVV10 was off by 0.33 eV on average (15% of their mean size), and too high in 4. On the same structures the error was 0.34 eV (15%) in HSE06-D3(BJ), 0.43 eV (19%) in rev-vdW-DF2, 0.49 eV (21%) in RPBE. Of 8 differences over 0.3 eV between those cases, r²SCAN+rVV10 had the right sign in 8, and was off by 0.63 eV (39%) on average. Most of the references rest on desorption peaks with an assumed prefactor, and are uncertain by about 15%. The largest misses, on diamond, are each for one mechanism. RPBE has no dispersion term, so can put a state that dispersion binds, as it does a large adsorbed molecule, far too high. The methods' agreement is therefore also counted without it."}], "members": [{"member": "H", "note": "Its own record lists a doubt.", "r²SCAN+rVV10": 2.26, "HSE06-D3(BJ)": 2.28, "rev-vdW-DF2": 2.0, "RPBE": 2.04, "ωB97M-V on a cluster": 2.53}, {"member": "none", "note": "Its own record lists a doubt.", "r²SCAN+rVV10": 1.99, "HSE06-D3(BJ)": 1.98, "rev-vdW-DF2": 1.72, "RPBE": 1.76}], "agreement": {"margin": 0.03, "all methods but RPBE and ωB97M-V on a cluster": {"on_each_member's_sign": {"agree": 2, "disagree": 0}, "on_each_pair's_order": {"agree": 1, "disagree": 0}}, "all methods": {"on_each_member's_sign": {"agree": 2, "disagree": 0}, "on_each_pair's_order": {"agree": 1, "disagree": 0}}, "HSE06-D3(BJ) against r²SCAN+rVV10": {"on_each_member's_sign": {"agree": 2, "disagree": 0}, "on_each_pair's_order": {"agree": 1, "disagree": 0}, "mean_difference": 0.005, "mean_absolute_difference_as_percent_of_the_mean_size": 0.7, "mean_absolute_difference_in_changes_between_members_as_percent_of_their_mean_size": 11.1}, "rev-vdW-DF2 against r²SCAN+rVV10": {"on_each_member's_sign": {"agree": 2, "disagree": 0}, "on_each_pair's_order": {"agree": 1, "disagree": 0}, "mean_difference": -0.265, "mean_absolute_difference_as_percent_of_the_mean_size": 12.5, "mean_absolute_difference_in_changes_between_members_as_percent_of_their_mean_size": 3.7}, "RPBE against r²SCAN+rVV10": {"on_each_member's_sign": {"agree": 2, "disagree": 0}, "on_each_pair's_order": {"agree": 1, "disagree": 0}, "mean_difference": -0.225, "mean_absolute_difference_as_percent_of_the_mean_size": 10.6, "mean_absolute_difference_in_changes_between_members_as_percent_of_their_mean_size": 3.7}}}, {"quantity": "the largest rise on the whole way from the reactants to the products, any desorption included, in eV", "methods_and_checks": [{"for": ["H"], "about": "Plane-wave PAW DFT on slabs in the DFT code, with no zero-point terms. A learned potential proposed the structures, r²SCAN+rVV10 converged them, and any other method is a single point on those. This sort of step missed our check against measurements. Against 6 measured barriers to the desorption of H₂ from Si, Ge and diamond, and of HCl and HBr from Ge, with zero-point terms added and the lowest of our mechanisms for each, r²SCAN+rVV10 was off by 0.33 eV on average (15% of their mean size), and too high in 4. On the same structures the error was 0.34 eV (15%) in HSE06-D3(BJ), 0.43 eV (19%) in rev-vdW-DF2, 0.49 eV (21%) in RPBE. Of 8 differences over 0.3 eV between those cases, r²SCAN+rVV10 had the right sign in 8, and was off by 0.63 eV (39%) on average. Most of the references rest on desorption peaks with an assumed prefactor, and are uncertain by about 15%. The largest misses, on diamond, are each for one mechanism. RPBE has no dispersion term, so can put a state that dispersion binds, as it does a large adsorbed molecule, far too high. The methods' agreement is therefore also counted without it. A value “on a cluster” is a hybrid's on the slab, corrected to the named method on a cluster that is cut from it, and so isn't independent of that hybrid's."}, {"for": ["none"], "about": "Plane-wave PAW DFT on slabs in the DFT code, with no zero-point terms. A learned potential proposed the structures, r²SCAN+rVV10 converged them, and any other method is a single point on those. This sort of step missed our check against measurements. Against 6 measured barriers to the desorption of H₂ from Si, Ge and diamond, and of HCl and HBr from Ge, with zero-point terms added and the lowest of our mechanisms for each, r²SCAN+rVV10 was off by 0.33 eV on average (15% of their mean size), and too high in 4. On the same structures the error was 0.34 eV (15%) in HSE06-D3(BJ), 0.43 eV (19%) in rev-vdW-DF2, 0.49 eV (21%) in RPBE. Of 8 differences over 0.3 eV between those cases, r²SCAN+rVV10 had the right sign in 8, and was off by 0.63 eV (39%) on average. Most of the references rest on desorption peaks with an assumed prefactor, and are uncertain by about 15%. The largest misses, on diamond, are each for one mechanism. RPBE has no dispersion term, so can put a state that dispersion binds, as it does a large adsorbed molecule, far too high. The methods' agreement is therefore also counted without it."}], "members": [{"member": "H", "note": "Its own record lists a doubt.", "r²SCAN+rVV10": 2.26, "HSE06-D3(BJ)": 2.28, "rev-vdW-DF2": 2.0, "RPBE": 2.04, "ωB97M-V on a cluster": 2.53}, {"member": "none", "note": "Its own record lists a doubt.", "r²SCAN+rVV10": 1.99, "HSE06-D3(BJ)": 1.98, "rev-vdW-DF2": 1.72, "RPBE": 1.76}], "agreement": {"margin": 0.03, "all methods but RPBE and ωB97M-V on a cluster": {"on_each_member's_sign": {"agree": 2, "disagree": 0}, "on_each_pair's_order": {"agree": 1, "disagree": 0}}, "all methods": {"on_each_member's_sign": {"agree": 2, "disagree": 0}, "on_each_pair's_order": {"agree": 1, "disagree": 0}}, "HSE06-D3(BJ) against r²SCAN+rVV10": {"on_each_member's_sign": {"agree": 2, "disagree": 0}, "on_each_pair's_order": {"agree": 1, "disagree": 0}, "mean_difference": 0.005, "mean_absolute_difference_as_percent_of_the_mean_size": 0.7, "mean_absolute_difference_in_changes_between_members_as_percent_of_their_mean_size": 11.1}, "rev-vdW-DF2 against r²SCAN+rVV10": {"on_each_member's_sign": {"agree": 2, "disagree": 0}, "on_each_pair's_order": {"agree": 1, "disagree": 0}, "mean_difference": -0.265, "mean_absolute_difference_as_percent_of_the_mean_size": 12.5, "mean_absolute_difference_in_changes_between_members_as_percent_of_their_mean_size": 3.7}, "RPBE against r²SCAN+rVV10": {"on_each_member's_sign": {"agree": 2, "disagree": 0}, "on_each_pair's_order": {"agree": 1, "disagree": 0}, "mean_difference": -0.225, "mean_absolute_difference_as_percent_of_the_mean_size": 10.6, "mean_absolute_difference_in_changes_between_members_as_percent_of_their_mean_size": 3.7}}}, {"quantity": "the reaction energy, in eV", "methods_and_checks": [{"for": ["H"], "about": "Plane-wave PAW DFT on slabs in the DFT code, with no zero-point terms. A learned potential proposed the structures, r²SCAN+rVV10 converged them, and any other method is a single point on those. This sort of step missed our check against measurements. Against 6 measured barriers to the desorption of H₂ from Si, Ge and diamond, and of HCl and HBr from Ge, with zero-point terms added and the lowest of our mechanisms for each, r²SCAN+rVV10 was off by 0.33 eV on average (15% of their mean size), and too high in 4. On the same structures the error was 0.34 eV (15%) in HSE06-D3(BJ), 0.43 eV (19%) in rev-vdW-DF2, 0.49 eV (21%) in RPBE. Of 8 differences over 0.3 eV between those cases, r²SCAN+rVV10 had the right sign in 8, and was off by 0.63 eV (39%) on average. Most of the references rest on desorption peaks with an assumed prefactor, and are uncertain by about 15%. The largest misses, on diamond, are each for one mechanism. RPBE has no dispersion term, so can put a state that dispersion binds, as it does a large adsorbed molecule, far too high. The methods' agreement is therefore also counted without it. A value “on a cluster” is a hybrid's on the slab, corrected to the named method on a cluster that is cut from it, and so isn't independent of that hybrid's."}, {"for": ["none"], "about": "Plane-wave PAW DFT on slabs in the DFT code, with no zero-point terms. A learned potential proposed the structures, r²SCAN+rVV10 converged them, and any other method is a single point on those. This sort of step missed our check against measurements. Against 6 measured barriers to the desorption of H₂ from Si, Ge and diamond, and of HCl and HBr from Ge, with zero-point terms added and the lowest of our mechanisms for each, r²SCAN+rVV10 was off by 0.33 eV on average (15% of their mean size), and too high in 4. On the same structures the error was 0.34 eV (15%) in HSE06-D3(BJ), 0.43 eV (19%) in rev-vdW-DF2, 0.49 eV (21%) in RPBE. Of 8 differences over 0.3 eV between those cases, r²SCAN+rVV10 had the right sign in 8, and was off by 0.63 eV (39%) on average. Most of the references rest on desorption peaks with an assumed prefactor, and are uncertain by about 15%. The largest misses, on diamond, are each for one mechanism. RPBE has no dispersion term, so can put a state that dispersion binds, as it does a large adsorbed molecule, far too high. The methods' agreement is therefore also counted without it."}], "members": [{"member": "H", "note": "Its own record lists a doubt.", "r²SCAN+rVV10": 1.43, "HSE06-D3(BJ)": 1.43, "rev-vdW-DF2": 1.01, "RPBE": 0.87, "ωB97M-V on a cluster": 1.51}, {"member": "none", "note": "Its own record lists a doubt.", "r²SCAN+rVV10": 1.21, "HSE06-D3(BJ)": 1.18, "rev-vdW-DF2": 0.81, "RPBE": 0.66}], "agreement": {"margin": 0.03, "all methods but RPBE and ωB97M-V on a cluster": {"on_each_member's_sign": {"agree": 2, "disagree": 0}, "on_each_pair's_order": {"agree": 1, "disagree": 0}}, "all methods": {"on_each_member's_sign": {"agree": 2, "disagree": 0}, "on_each_pair's_order": {"agree": 1, "disagree": 0}}, "HSE06-D3(BJ) against r²SCAN+rVV10": {"on_each_member's_sign": {"agree": 2, "disagree": 0}, "on_each_pair's_order": {"agree": 1, "disagree": 0}, "mean_difference": -0.015, "mean_absolute_difference_as_percent_of_the_mean_size": 1.1, "mean_absolute_difference_in_changes_between_members_as_percent_of_their_mean_size": 13.6}, "rev-vdW-DF2 against r²SCAN+rVV10": {"on_each_member's_sign": {"agree": 2, "disagree": 0}, "on_each_pair's_order": {"agree": 1, "disagree": 0}, "mean_difference": -0.41, "mean_absolute_difference_as_percent_of_the_mean_size": 31.1, "mean_absolute_difference_in_changes_between_members_as_percent_of_their_mean_size": 9.1}, "RPBE against r²SCAN+rVV10": {"on_each_member's_sign": {"agree": 2, "disagree": 0}, "on_each_pair's_order": {"agree": 1, "disagree": 0}, "mean_difference": -0.555, "mean_absolute_difference_as_percent_of_the_mean_size": 42.0, "mean_absolute_difference_in_changes_between_members_as_percent_of_their_mean_size": 4.5}}}]}